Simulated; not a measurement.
{"formula": "MgZn3Se4", "space_group": "P-43m", "property": "barrier to an ion's migration", "of": {"ion": "Mg", "charge": 2, "mechanism": "vacancy", "path": "the easiest"}, "method": {"name": "r²SCAN in a supercell, on paths from nudged elastic bands in the learned potential PET-MAD", "program": "The DFT code, with UPET 0.3.1 and ASE 3.30 for the paths", "known_error": "For doubly charged ions in crystals without moments we have compared only four barriers with measurements, which plain r²SCAN missed by 0.1 to 0.3 eV, three of them too low."}, "notes": ["The barrier is the least energy, above the lowest form of one isolated vacancy, at which the hops that were found join into an endless path. The energy to make the vacancy, its binding to other defects, and zero-point motion are left out.", "The supercell has 64 atoms and repeats every 11.5 Å, with the crystal's lattice held. The vacancy is made by removing Mg²⁺, against a uniform background charge, so no polaron goes with it.", "The potential's own values and the size corrections come from structures that the learned potential PET-MAD relaxed and DFT didn't. The potential was trained on r²SCAN, and has no notion of charge.", "Each energy has its own size correction, for the strain between the defect and its periodic copies, which the potential finds in a cell of 256 atoms. By a sum over point charges, the charge's interaction with its copies makes the barrier too high by about 2.0 eV divided by the static permittivity, which wasn't calculated.", "The search follows a limited number of forms and hops, and can miss a lower path.", "Fixed settings of the search for hops, unless a run says otherwise: BFGS relaxes the defect's forms to 0.015 eV/Å or for 150 steps, whichever comes first. A band starts with 5 to 9 images between its ends, and has springs of 1 eV/Å² and the improved tangent. FIRE moves it to 0.3 eV/Å or for 25 steps, and then, with its top image climbing and looser limits for the others, to 0.04 eV/Å or for 80 steps. A band that passes a resting place is split there. A top image that hasn't settled is then moved on its own, by BFGS. A hop is given up if its ends relax to other places, if over 0.12 eV/Å is left on its top image, or if an atom jumps over 2.2 Å between images. In a larger cell BFGS relaxes each form and saddle to 0.01 eV/Å or for 110 steps, with a saddle kept from moving along its band. Any band still running 120 minutes into the search is stopped, and so is any relaxation at 180 minutes.", "Fixed settings of DFT's correction of a hop: it takes up to 10 quasi-Newton steps, which start from the potential's force constants and move no atom over 0.2 Å. They end once the next is predicted to change the energy by under 0.02 eV, or 0.06 after the last that is allowed, and that change is added. A saddle whose first forces reach 0.15 eV/Å (rms) is also tested by a step off it, if any step is left.", "The remaining notes are on the crystal's structure and ground state.", "The gap in r²SCAN is typically 20 to 30% too narrow, by our tests."], "caution": "Some of these results are doubtful; see the notes after them.", "values": {"barrier_by_its_own_sites_alone_eV": 1.66, "path_crosses_the_crystal": "in all three directions", "hops_calculated_in_DFT": [{"between": "two Mg sites", "length_Å": 5.74, "direction": "along ⟨100⟩", "saddle_above_the_lowest_form_eV": 1.66}], "neighbours_of_the_moving_ion": {"at_the_limiting_saddle": "2 Se at 2.42 Å, 2 more Se at 2.94 to 3.01 Å and 4 Zn at 3.13 to 3.19 Å", "nearest_other_atom_there": "Se at 3.62 Å", "nearest_Se_there_had_they_not_moved": "2.12 Å", "nearest_Se_when_it_is_on_its_lattice_site": "4 at 2.55 Å"}, "size_correction_in_the_barrier_eV": -0.2, "by_the_learned_potential_alone": {"barrier_by_its_own_sites_alone_eV": 1.72, "energies_along_the_limiting_hop_without_size_correction_eV": [0.0, 0.24, 0.92, 1.69, 1.91, 1.88, 1.92, 1.56, 0.55, 0.12, 0.0], "limiting_hop_bows_by_Å": 0.0}}, "structure": {"cell": {"a": 5.738}, "sites": [["Mg", "1a", 0, 0, 0], ["Zn", "3c", 0, 0.5, 0.5], ["Se", "4e", 0.2562, 0.2562, 0.2562]], "relaxed_in": "r²SCAN", "starting_structure": "an ordered model of a disordered alloy, made by putting other elements into a structure from the Materials Project or the Crystallography Open Database and relaxing it with the learned potential PET-OMat"}, "ground_state": {"method": "r²SCAN", "program": "dft", "energy_above_hull_meV_per_atom": 14, "magnetic_order": "none"}, "notes_on_the_results": {"notes": ["Only hops between Mg's own sites were tried, and the limiting one is 5.74 Å long, while Zn has like sites 4.06 Å from them. A path by way of those is probably lower, so this needn't be Mg's real barrier. In three zinc-blende alloys, an ion's barrier by such long hops was 1.7 to 2.3 times that by short ones, at a composition where it had most of the sites.", "For the vacancy, DFT's energy is that of a structure which the potential relaxed and DFT didn't, since DFT's forces on it were already small.", "In the potential, and before any correction for the cell's size, the limiting hop has a resting place on the way, 0.04 eV below the saddle.", "On the potential's vacancy and saddle, r²SCAN found forces of 0.06 eV/Å (rms). Relaxing the saddle in r²SCAN moved atoms by up to 0.15 Å. That took 1 step for the saddle.", "In the supercell the potential has 1.92 eV for the saddle that limits its own easiest path, and on the same structures, with no atom moved, a second potential, PET-OMat, has 1.74 eV."]}, "run_times": {"this_property": ["The learned potential PET-MAD, relaxations and nudged elastic bands for a vacancy's hops (63 atoms, at least 2 paths, minima and saddles relaxed again with 255 atoms): 2.7 min on 16 vCPUs (Intel Xeon).", "The learned potential PET-MAD, finite-difference Hessian to precondition DFT's steps, 2 runs (63 atoms): 56 to 63 s each on 4 vCPUs (AMD EPYC).", "r²SCAN single point, 3 runs (63 atoms, 1 k-point, charged cell): 35 to 38 s each on 4 vCPUs (AMD EPYC), summing to 1.8 min.", "Together these used 58 vCPU-minutes."]}}